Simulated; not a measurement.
{"material": "an amorphous solid of 50.0% Na₂O, 50.0% B₂O₃ by moles", "nominal_atomic_percent": {"B": 25.0, "Na": 25.0, "O": 50.0}, "how_its_cells_were_made": "The learned potential PET-MAD-S 1.6 cooled 6 melts of about 100 atoms (starting temperature 1600 to 2100 K) at 44 to 58 K/ps, with its pressure corrected to DFT's, to 45% of their starting temperature, and then to 300 K in a few ps. VASP, in r²SCAN+rVV10 without spin, then relaxed each glass's atoms and volume at 0 K. Springs kept the hot anions from pairing. So fast a quench leaves more disorder than a real glass has, and the composition may really crystallise or unmix.", "caution": "Some of these results are doubtful; see the notes after them.", "cell": "Number 2 of 6. One cell's values scatter about the glass's.", "atoms_in_the_cell": {"B": 25, "Na": 25, "O": 50}, "structure": {"method": "A learned potential's quench, last relaxed in r²SCAN+rVV10 by our DFT code.", "cubic_cell_side_angstrom": 10.538, "positions_angstrom": {"B": [[0.14, 1.18, 5.14], [3.74, 9.57, 8.51], [8.81, 7.32, 0.35], [9.83, 1.09, 0.49], [5.28, 4.22, 0.87], [8.53, 6.37, 3.17], [4.47, 2.15, 5.0], [0.85, 9.33, 4.91], [10.16, 0.24, 8.71], [3.83, 1.74, 2.67], [2.78, 6.79, 4.83], [8.47, 4.91, 6.79], [5.61, 7.07, 9.68], [9.94, 4.67, 2.15], [7.1, 4.55, 4.83], [4.78, 4.9, 9.03], [2.19, 8.16, 10.11], [2.59, 3.74, 8.48], [5.99, 0.89, 3.52], [0.22, 9.6, 7.32], [7.51, 6.92, 5.44], [7.44, 4.41, 2.33], [4.01, 7.92, 3.92], [8.13, 1.53, 9.25], [5.74, 9.39, 9.92]], "Na": [[10.4, 2.77, 7.37], [5.24, 9.55, 5.63], [8.68, 2.02, 3.43], [2.47, 1.06, 6.55], [8.31, 9.49, 4.79], [7.68, 1.79, 6.52], [10.45, 6.75, 5.12], [4.22, 9.79, 1.43], [2.32, 0.63, 10.15], [4.81, 1.77, 8.21], [8.1, 7.87, 8.02], [2.41, 3.45, 0.62], [4.69, 4.81, 3.69], [6.28, 1.59, 0.55], [2.19, 3.88, 5.82], [1.11, 2.55, 2.96], [5.18, 6.86, 6.74], [8.26, 10.11, 1.6], [1.31, 10.21, 2.34], [0.73, 7.42, 1.88], [3.25, 6.38, 1.2], [0.03, 5.3, 9.5], [2.08, 6.53, 7.81], [7.54, 4.34, 9.64], [6.41, 7.88, 2.03]], "O": [[2.78, 8.61, 8.83], [4.54, 10.06, 9.62], [1.13, 0.15, 4.8], [9.05, 8.08, 1.32], [5.61, 5.99, 8.75], [4.17, 2.67, 6.17], [2.26, 8.95, 0.67], [4.22, 4.38, 1.63], [3.26, 6.77, 3.47], [9.8, 5.85, 2.97], [3.93, 10.13, 7.34], [9.87, 9.32, 8.33], [2.85, 2.57, 9.07], [3.64, 7.84, 5.3], [8.54, 1.51, 0.07], [3.69, 4.74, 8.26], [8.33, 7.26, 4.18], [8.49, 6.24, 6.39], [0.71, 0.32, 7.67], [5.14, 4.03, 10.01], [0.08, 0.51, 10.03], [6.93, 8.04, 5.97], [6.94, 1.97, 8.89], [6.93, 3.84, 3.66], [6.6, 3.97, 1.24], [0.91, 8.49, 3.9], [5.11, 1.19, 2.46], [7.88, 4.01, 5.82], [9.06, 1.09, 8.32], [2.0, 6.0, 5.5], [3.67, 2.46, 3.87], [6.51, 5.78, 5.02], [5.53, 1.25, 4.82], [7.47, 5.87, 2.45], [1.65, 6.92, 10.09], [7.15, 0.31, 3.34], [8.59, 6.51, 9.95], [1.42, 4.22, 8.03], [6.45, 9.75, 0.42], [10.15, 1.07, 1.77], [5.19, 6.97, 0.37], [4.77, 8.77, 3.33], [8.79, 3.89, 2.08], [0.56, 4.39, 1.58], [0.66, 2.42, 5.22], [8.96, 4.42, 7.9], [6.02, 8.27, 9.08], [2.84, 1.49, 1.82], [0.46, 8.85, 6.21], [9.39, 0.82, 5.27]]}}, "density": {"method": "The volume that VASP's r²SCAN+rVV10 gave after the learned potential's quench.", "known_error": "It was 4% from the measured density (root mean square) in 45 oxide glasses and dense films.", "g_per_cm3": 2.33}, "thermal_conductivity": {"method": "Calculated by the harmonic theory of Allen and Feldman, in r²SCAN+rVV10 without spin, by our plane-wave PAW DFT code. That relaxed the cell's atoms again at its volume, to 0.003 eV/Å, and found its force constants by perturbation theory, at 500 eV and Γ. They were interpolated to 4×4×4 wavevectors, with the long-ranged forces of the Born charges. A mode's diffusivity sums its couplings to the others by the heat flux, and we gave that sum's delta function a Gaussian's standard deviation of 1.1 meV, which is four spacings of the lower half of the modes. The modes have Bose–Einstein statistics, and the structure is frozen at every temperature. Anharmonicity, the long free paths of sound waves, any electrons' heat and a film's interfaces are left out.", "known_error": "It usually reads low, and it failed its check on films. For about 55 bulk oxide glasses at room temperature, it gave a median 0.8 of the measured value, and 0.65 to 1.1 for eight in ten. About a quarter of those were measured as diffusivities, which we multiplied by our own heat capacities. For 19 oxide and nitride films the median was 0.8 too, but that range was 0.5 to 1.6, and it predicted the changes between one laboratory's films no better than assuming none. In–Zn and In–Ga–Zn oxides read 0.45 to 0.75, and no oxide of Hf or Zr could be checked. Other temperatures are nearly unchecked, and the cold values can be much lower still, as Si₃N₄'s was at 100 K.", "at_300_k_w_per_m_k": 0.592, "along_x_y_and_z_at_300_k_w_per_m_k": [0.605, 0.525, 0.644], "by_temperature_w_per_m_k": {"100 K": 0.409, "150 K": 0.499, "200 K": 0.545, "250 K": 0.572, "300 K": 0.592, "400 K": 0.619, "500 K": 0.638, "600 K": 0.653}}, "dielectric_response": {"method": "Perturbation theory in r²SCAN+rVV10 by our DFT code, on a shifted 2×2×2 mesh, with the ions' part from the harmonic modes at Γ. One soft mode can dominate that part in a cell.", "known_error": "These weren't themselves checked against measurements. In 356 oxide cells both constants were a median 2% above those of a method in VASP, whose static constant erred by about 25% against measured oxides. That one was 1.6 to 1.8 times too high for five of nine films with much La or Zr, and only 0.4 to 0.6 of the four highest measured constants, those of Nb₂O₅, SrTa₂O₆, LaLuO₃ and a bismuth borate.", "electronic_dielectric_constant": 2.27, "static_dielectric_constant": 5.98, "mean_born_charges_e": {"B": 1.92, "Na": 1.06, "O": -1.49}}, "notes_on_the_results": {"caution": ["In this cell, as last relaxed in r²SCAN+rVV10 by our DFT code, boron has only two neighbours within 2 Å at 1 of 25 sites. The learned potential's fast quench often leaves such atoms, which a real glass needn't have. In r²SCAN+rVV10, cells with them typically have a harmonic mode at 1,800 to 2,100 cm⁻¹, which cells without them lack."]}, "run_times": ["r²SCAN+rVV10 relaxation, perturbation theory with a field and Allen–Feldman sums in our DFT code (100 atoms): 406 s on 16 vCPUs (Intel Xeon)."]}